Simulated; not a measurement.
{"formula": "MgNi2O4", "space_group": "Cmcm", "property": "magnetic moments under pressure", "method": {"name": "r²SCAN+U (U = 2.4 eV on Ni), from cells of slightly less and more volume with the shape and atoms relaxed, at 0 K", "program": "dft", "known_error": "In our tests of r²SCAN on three strongly magnetic metals, the net moment's fall with pressure was within 12% of the measured one in two of them, but three times too small in YFe₂, and in 29 crystals whose d ln m/d ln V was 1 or more, another meta-GGA found no magnetic order in half, and typically differed by a factor of two in the rest."}, "notes": ["The remaining notes are on the crystal's structure and ground state.", "r²SCAN+U can choose the wrong magnetic order, or give one to a crystal that really has none."], "caution": "The crystal's structure or ground state is in some doubt; see the notes after the results.", "values": {"log_moment_slope_with_log_volume": 1.19, "hydrostatic_bulk_modulus_GPa": 191}, "structure": {"cell": {"a": 2.868, "b": 9.389, "c": 9.281}, "sites": [["Mg", "4c", 0, 0.1077, 0.25], ["Ni", "8f", 0, 0.3651, 0.07], ["O", "4a", 0, 0, 0], ["O", "4c", 0, 0.4563, 0.25], ["O", "8f", 0, 0.2756, 0.6131]], "relaxed_in": "r²SCAN+U (U = 2.4 eV on Ni)", "starting_structure": "a calculated one from the Materials Project"}, "ground_state": {"method": "r²SCAN+U", "program": "dft", "energy_above_hull_meV_per_atom": 83, "magnetic_order": "ferromagnetic"}, "notes_on_the_results": {"notes": ["With 2% less and more volume (steps of 0.02 in ln V), and the shape and atoms relaxed, in the same magnetic order, the pressure changes by +4.01 and −3.64 GPa, which is a bulk modulus of 191 GPa. Each 1% of volume changes a by 0.35%, b by 0.31% and c by 0.34%.", "The integral of the spin density's size, which is 0.41 μB per atom, changes by −2.32% when squeezed and by +2.43% when stretched, so d ln m/d ln V is 1.19. The net moment doesn't change.", "The remaining notes are on the crystal's structure and ground state.", "Another structure of this formula, one from our own calculations in space group Imma, lies 80 meV per atom below the crystal.", "The crystal comes out as a metal with its U, which suits insulators: a U favours moments, and an order of charges or orbitals that would open a gap can be missed."]}, "run_times": {"this_property": ["r²SCAN+U relaxation in a fixed cell, 6 runs (14 atoms, 768 k-points, spin-polarised): from 32 s (2 steps) to 64 s (4 steps) on 16 vCPUs (Intel Xeon), summing to 4.9 min."]}}